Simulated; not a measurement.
{"formula": "RbAsClF3", "space_group": "P-1", "property": "relaxed structure and formation energy", "method": {"name": "r²SCAN", "program": "dft", "known_error": "On oxides and halides in our tests, it missed measured formation enthalpies by 0.07 eV per atom and volumes by 1% on average. Its competing phases and elements may have used any of our builds. Put on one zero, their energies agreed within 0.13 meV per atom in nine of ten, but about one magnetic run in fifty ended in another state."}, "notes": ["The hull is built from a list of measured and predicted phases of these elements, in the same method. Most of those were relaxed by a learned potential and then loosely by DFT, which in a few left the potential's cell as it was.", "A label such as F1 counts that element's sites, in the structure's order.", "The formation energy is relative to bcc Rb, black As (not its usual form), Cl₂ molecules and F₂ molecules.", "Our list of phases has no other structure of this formula, so none was compared.", "The gap of a halide in r²SCAN is typically 25 to 35% too narrow, by our tests."], "structure": {"cell": {"a": 4.626, "b": 7.546, "c": 8.301, "alpha": 112.45, "beta": 99.58, "gamma": 104.65}, "sites": [["Rb", "2i", 0.0164, 0.3322, 0.1867], ["As", "2i", 0.348, 0.1558, 0.7084], ["Cl", "2i", 0.4521, 0.7732, 0.5774], ["F", "2i", 0.2448, 0.7553, 0.1943], ["F", "2i", 0.2985, 0.1278, 0.9089], ["F", "2i", 0.3634, 0.4149, 0.8052]], "relaxed_in": "r²SCAN", "before_relaxation": {"source": "a calculated one from the Open Quantum Materials Database", "space_group": "P-1", "cell": {"a": 4.556, "b": 7.188, "c": 7.998, "alpha": 110.9, "beta": 99.49, "gamma": 104.08}, "sites": [["Rb", "2i", 0.0333, 0.3317, 0.1844], ["As", "2i", 0.3342, 0.1475, 0.6996], ["Cl", "2i", 0.4344, 0.7662, 0.5709], ["F", "2i", 0.25, 0.764, 0.1915], ["F", "2i", 0.2704, 0.1038, 0.9058], ["F", "2i", 0.3516, 0.423, 0.8032]]}}, "values": {"formation_energy_eV_per_atom": -2.296, "energy_above_hull_meV_per_atom": 0, "cohesive_energy_eV_per_atom": 3.56, "band_gap_eV": 5.0, "gap_is_direct": false, "least_direct_gap_eV": 5.07, "density_g_per_cm3": 3.39, "volume_Å3_per_atom": 20.63, "magnetic_order": "none", "dimensions_of_bonding": 3, "is_polar": false, "nearest_neighbours_Å": {"As–F": 1.76, "As–Cl": 2.87, "Rb–F": 2.89}, "neighbours": {"Rb": "7 F at 2.89 to 3.30 Å and 3 Cl (1 at 3.30, 1 at 3.33 and 1 at 3.44 Å)", "As": "3 F (1 at 1.76, 1 at 1.78 and 1 at 1.80 Å) and 2 Cl at 2.87 Å [AsF₃ trigonal pyramid]", "Cl": "2 As at 2.87 Å (90° apart) and 3 Rb (1 at 3.30, 1 at 3.33 and 1 at 3.44 Å)", "F1": "1 As at 1.76 Å and 2 Rb at 2.94 and 3.07 Å", "F2": "1 As at 1.80 Å and 3 Rb (1 at 2.95, 1 at 3.12 and 1 at 3.30 Å)", "F3": "1 As at 1.78 Å and 2 Rb at 2.89 and 2.99 Å"}, "lowest_mixture_of_other_formulas": [{"formula": "Rb2AsCl3F2", "space_group": "P-1", "share_of_atoms": 0.444, "formation_energy_eV_per_atom": -2.062, "structure_is_by_analogy": true}, {"formula": "RbAs4F13", "space_group": "I-4", "share_of_atoms": 0.333, "formation_energy_eV_per_atom": -2.392, "structure_is_by_analogy": true}, {"formula": "RbAsF4", "space_group": "P2_1", "share_of_atoms": 0.222, "formation_energy_eV_per_atom": -2.57, "structure_is_by_analogy": true}], "energy_above_that_mixture_meV_per_atom": -12}, "notes_on_the_results": {"notes": ["DFT reaches this structure both by itself and after a learned potential has taken the relaxation's first steps. No distortion of lower symmetry was looked for, except any that an order of spins or orbitals brings, so the crystal may be unstable against one.", "Through its 2 Cl and 3 F, As shares an edge with 1 As. That count leaves out Rb.", "No moments survive from a start with parallel spins.", "The band gap is indirect, from the zone-boundary point k = (0, 0, 0.5) to a point near k = (0.54, −0.34, 0.21). The least direct gap lies at a point near k = (0.44, 0.33, −0.6). Here k is in the reciprocal axes of the conventional cell."]}, "run_times": {"relaxation_and_ground_state": ["The learned potential PET-MAD, first guess at the structure, which DFT may not use (12 atoms): 15 s on 4 vCPUs (AMD EPYC).", "r²SCAN single point, 2 runs (12 atoms, 45 k-points, spin-polarised): 17 to 21 s each on 4 vCPUs (Intel Xeon).", "r²SCAN single point (12 atoms, 200 k-points): 13 s on 16 vCPUs (Intel Xeon).", "r²SCAN relaxation, 2 runs (12 atoms, 6 steps): 8 s (36 k-points) and 13 s (45 k-points) on 16 vCPUs (Intel Xeon).", "r²SCAN single point with band energies, 2 runs (12 atoms, 45 k-points): 7 s (bands at 60 k-points) and 10 s (bands at 185 k-points) on 16 vCPUs (Intel Xeon).", "Together these used 17 vCPU-minutes."]}}